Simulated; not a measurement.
{"material": "PdSb", "family": "alloyed compounds of solder joints and wire bonds", "design": {"compound": "PdSb", "pad_additive": "none", "pad_percent": 30, "solder_additive": "none", "solder_percent": 40}, "formula": "PdSb", "started_from": "a measured structure of the plain compound (Kim and Chao, Canadian Mineralogist 29, 401, 1991; Crystallography Open Database 1538673)", "space_group_of_that_start": "P6_3/mmc", "method": "r²SCAN, at 0 K, with the cell and atoms relaxed and without spin–orbit coupling", "check_against_measurements": {"summary": "For plain compounds the change of volume passed its check against diffraction, where differences between two missed by 1.6 percentage points (root mean square, 106 crystals), or 2.1 for those of Fe and Co (19). So did an additive's effect on it in alloys without Fe or Co, missing by 0.8 in 10 series. The heat was compared with calorimetry on 52 crystals, and on 11 additions, whose effects it missed by 3.7 kJ for each mole of atoms, against a bar of 2.5, and the energy above rivals is unchecked.", "properties": {"change of volume": {"bar": "missed, with an error in an additive's effect of 1.01 percentage points in alloys with Fe or Co, the only ones that missed, against a bar of 1 and 1.7 for predicting no change", "least_change_taken_as_resolved": "2.2 percentage points"}, "heat of reaction": {"bar": "missed, with an error in a change of 11 kJ for each mole of atoms, against a bar of 8 and 27 for predicting no change", "least_change_taken_as_resolved": "11.1 kJ/mol of atoms"}}}, "warnings": "The compound is in the lowest of the ordered structures that were tried, which isn't always the one that is known, and it may form only when hot or under pressure. Most measured compounds of Cu, Ni, Fe and Co give out more heat than is calculated, so a positive heat needn't mean that one doesn't form. The rivals are the elements and a list of binary compounds, calculated in the same way, with no solid solutions or ternary compounds. Phonons aren't tested.", "volume_change_on_forming_from_the_solid_elements_percent": -11.33, "heat_of_formation_kJ_per_mole_of_atoms": -42.08, "energy_above_its_rivals_kJ_per_mole_of_atoms": -3.29, "rivals_lowest_mixture_by_shares_of_the_atoms": {"Pd2Sb": 0.5, "PdSb2": 0.5}, "largest_move_of_an_atom_on_relaxing_angstrom": 0.0, "largest_strain_of_the_cells_shape_percent": 0.1, "passes_the_test_of_stability": true, "test_of_stability": "On relaxing, no atom moves by over 0.6 Å and the cell's shape strains by at most 12%. The crystal also lies at most 5 kJ for each mole of atoms above its rivals, or, if the compound without additives already lies above its own rivals, at most 5 kJ more than that.", "volume_cubic_angstrom_per_atom": 20.625, "density_g_per_cm3": 9.185, "structure_before_relaxing": {"cell_angstrom": [[4.075, 0.0, 0.0], [-2.0375, 3.5291, 0.0], [0.0, 0.0, 5.591]], "symbols": ["Pd", "Pd", "Sb", "Sb"], "fractional_positions": [[0.0, 0.0, 0.0], [0.0, 0.0, 0.5], [0.33333, 0.66667, 0.25], [0.66667, 0.33333, 0.75]]}, "structure_after_relaxing": {"cell_angstrom": [[4.1087, -0.0, -0.0], [-2.0543, 3.5582, 0.0], [-0.0, -0.0, 5.6432]], "symbols": ["Pd", "Pd", "Sb", "Sb"], "fractional_positions": [[0.0, 0.0, 0.0], [-0.0, -0.0, 0.5], [0.33333, 0.66667, 0.25], [0.66667, 0.33333, 0.75]]}, "unused_percentage": "Where the design's additive is \"none\", nothing is added, and the percentage beside it has no effect.", "run_times": ["r²SCAN relaxation of the cell, 2 runs (4 atoms): 32 to 63 s each on 4 vCPUs (Intel Xeon).", "r²SCAN bands in the DFT code (4 atoms): 6 s on 16 vCPUs (AMD EPYC)."]}